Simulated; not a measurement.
{"formula": "Mg31NiO32", "space_group": "Pm-3m", "property": "dielectric response", "method": {"name": "r²SCAN+U (U = 2.4 eV on Ni) finite displacements for the vibrations and the Born charges, by forces and Berry phases, and HSE06 perturbation theory for the electronic permittivity, at 0 K, in its magnetic order", "program": "dft", "known_error": "In our tests of this method on magnetic insulators in which HSE06 gave a value, most of them with a U, the electronic permittivity was typically 5% from the measured one (12 crystals, whose mean errors reached 10%), and the static one typically 7% (15, many measured at room temperature, whose mean errors reached 21%)."}, "notes": ["But for a few atoms, the crystal's cell is nearly 32 copies of a smaller one. The smaller cell's bands and phonon branches are folded into this one's zone, so a gap may be direct, or a state or mode lie at Γ, only by that folding.", "The indices and the reflectance, at normal incidence, hold well below the gap and above the vibrations, and the polarisability is by Clausius and Mossotti's relation.", "Tensors have x along a and y in the plane of a and b, and a Born tensor is that of the atom at its site's listed position, with a row for each direction of the field. An element's sites are numbered in the structure's order.", "The listed frequencies are harmonic, at Γ and transverse, with each degenerate set given once. Stability away from Γ wasn't calculated.", "The remaining notes are on the crystal's structure and ground state.", "In our tests on oxides of divalent Mn or Ni, the gap in r²SCAN with a U was mostly too narrow, by up to 1.8 eV.", "r²SCAN+U can choose the wrong magnetic order, or give one to a crystal that really has none."], "caution": "Some of these results are doubtful; see the notes after them.", "structure": {"cell": {"a": 8.407}, "sites": [["Mg", "1a", 0, 0, 0], ["Mg", "3c", 0, 0.5, 0.5], ["Mg", "3d", 0.5, 0, 0], ["Mg", "12i", 0, 0.2501, 0.2501], ["Mg", "12j", 0.5, 0.2505, 0.2505], ["Ni", "1b", 0.5, 0.5, 0.5], ["O", "6e", 0.25, 0, 0], ["O", "6f", 0.2488, 0.5, 0.5], ["O", "8g", 0.2502, 0.2502, 0.2502], ["O", "12h", 0.2502, 0.5, 0]], "relaxed_in": "r²SCAN+U (U = 2.4 eV on Ni)", "starting_structure": "a guess, made by putting other elements into another crystal's structure, and relaxing or resizing it with learned potentials"}, "values": {"static_permittivity": 9.75, "electronic_permittivity": 3.03, "ionic_permittivity": 6.72, "refractive_index": 1.74, "principal_refractive_indices": [1.739, 1.739, 1.739], "birefringence": 0.0, "reflectance_below_the_gap": 0.073, "electronic_polarisability_Å3_per_formula_unit": 57.2, "static_permittivity_tensor": [[9.75, 0, 0], [0, 9.75, 0], [0, 0, 9.75]], "electronic_permittivity_tensor": [[3.03, 0, 0], [0, 3.03, 0], [0, 0, 3.03]], "born_charges_e": [{"site": "Mg1", "mean": 1.98}, {"site": "Mg2", "mean": 2.04, "tensor": [[2.18, 0, 0], [0, 1.97, 0], [0, 0, 1.97]]}, {"site": "Mg3", "mean": 1.98, "tensor": [[1.97, 0, 0], [0, 1.98, 0], [0, 0, 1.98]]}, {"site": "Mg4", "mean": 1.98, "tensor": [[2.0, 0, 0], [0, 1.98, 0], [0, 0, 1.98]]}, {"site": "Mg5", "mean": 1.98, "tensor": [[1.96, 0, 0], [0, 1.99, 0.09], [0, 0.09, 1.99]]}, {"site": "Ni", "mean": 1.8}, {"site": "O1", "mean": -1.98, "tensor": [[-1.98, 0, 0], [0, -1.99, 0], [0, 0, -1.99]]}, {"site": "O2", "mean": -1.96, "tensor": [[-2.23, 0, 0], [0, -1.83, 0], [0, 0, -1.83]]}, {"site": "O3", "mean": -1.98, "tensor": [[-1.98, -0.02, -0.02], [-0.02, -1.98, -0.02], [-0.02, -0.02, -1.98]]}, {"site": "O4", "mean": -1.99, "tensor": [[-1.98, 0, 0], [0, -1.97, 0], [0, 0, -2.04]]}], "infrared_active_frequencies_cm-1": [196, 247, 274, 288, 310, 328, 344, 367, 378, 400, 409, 424, 426, 450, 461, 500, 541, 557, 589, 626], "permittivity_that_each_adds": [0.0, 0.01, 0.0, 0.0, 0.0, 0.01, 0.0, 0.0, 0.05, 6.36, 0.27, 0.0, 0.01, 0.0, 0.0, 0.0, 0.0, 0.0, 0.0, 0.0], "other_optical_frequencies_cm-1": [218, 221, 222, 267, 267, 268, 269, 278, 279, 294, 321, 325, 326, 327, 328, 329, 347, 350, 366, 367, 368, 375, 376, 377, 378, 380, 380, 382, 416, 416, 417, 421, 423, 424, 424, 447, 450, 452, 453, 462, 463, 463, 464, 505, 506, 506, 552, 579, 583, 595, 596, 598, 598, 631, 631], "highest_polar_longitudinal_frequency_cm-1": 718}, "ground_state": {"method": "r²SCAN+U", "program": "dft", "energy_above_hull_meV_per_atom": 1, "magnetic_order": "ferromagnetic", "kind_of_order_is_decided_in_this_method": false}, "notes_on_the_results": {"notes": ["Perturbation theory here doesn't take r²SCAN with spin, so the electronic permittivity is HSE06's, on the same structure. The field's k-mesh was a little too coarse. So HSE06's response is corrected by half of the change that PBEsol+U shows from that mesh to a converged one, since HSE06's electronic permittivity changed by about that share in our tests. Uncorrected, the mean electronic permittivity is 3.00.", "Of the 6.72 that the ions add to the mean permittivity, 6.36 comes from the vibration at 400 cm⁻¹ (kinetic energy 59% O and 41% Mg). The polar vibrations' mean frequency, weighted by what each adds and taken over inverse squares, is 400 cm⁻¹.", "The lowest optical vibration's kinetic energy is 59% Ni, 26% Mg and 15% O, and the highest one's 70% O and 30% Mg.", "The structure's symmetry forbids piezoelectricity.", "For comparison, the crystal was relaxed again and calculated wholly in PBEsol, with a U of 6.2 eV on Ni. Its volume there is 0.7% larger. That gives a mean electronic permittivity of 3.31 and a static one of 10.4, with the lowest vibration at 189 cm⁻¹. That relaxation, and any run in PBEsol with phonons or Berry phases, count in this record's times, but not in its values.", "The remaining notes are on the crystal's structure and ground state.", "The magnetic order is undecided, since the lowest states are too close to rank with confidence. The spins lie 8.4 Å or more apart and hardly couple, so they would be paramagnetic at all but the lowest temperatures."]}, "run_times": {"this_property": ["r²SCAN+U finite-difference Γ-point phonons with their ground state (64 atoms, 3×3×3 k-mesh, spin-polarised): 20 min on 16 vCPUs (AMD EPYC).", "r²SCAN+U single point with Berry-phase polarisation, 24 runs (64 atoms, 3×3×3 k-mesh, spin-polarised): 2.7 to 7.0 min each on 16 vCPUs (AMD EPYC), summing to 1.9 h.", "HSE06 single point (64 atoms, 4 k-points, spin-polarised): 32 s on 16 vCPUs (AMD EPYC).", "HSE06 DFPT permittivity and Born charges with their ground state (64 atoms, 4 k-points, spin-polarised): 9.8 min on 32 vCPUs (AMD EPYC).", "PBEsol+U single point (64 atoms, 3×3×3 k-mesh, spin-polarised): 28 s on 4 vCPUs (AMD EPYC).", "PBEsol+U single point, 2 runs (64 atoms, 5×5×5 k-mesh, spin-polarised): 21 to 22 s each on 16 vCPUs (AMD EPYC).", "PBEsol+U single point with band energies, 4 runs (64 atoms, 5×5×5 k-mesh, spin-polarised): from 38 s to 72 s (both of those: bands at 26 k-points) on 16 vCPUs (AMD EPYC), summing to 3.4 min.", "PBEsol+U DFPT permittivity and Born charges with their ground state, 2 runs (64 atoms, spin-polarised): 1.9 min (4 k-points) and 6.4 min (3×3×3 k-mesh, 4×4×4 k-mesh for the field's response in a reduced basis) on 16 vCPUs (AMD EPYC).", "PBEsol+U relaxation (64 atoms, 3×3×3 k-mesh, spin-polarised, 5 steps): 20 s on 16 vCPUs (AMD EPYC).", "PBEsol+U DFPT Γ-point phonons, permittivity and Born charges with their ground state (64 atoms, 3×3×3 k-mesh, 4×4×4 k-mesh for the field's response in a reduced basis, spin-polarised): 24 min on 32 vCPUs (AMD EPYC).", "Together these used 57 vCPU-hours."]}}